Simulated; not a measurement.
{"formula": "LaGaO3", "space_group": "Pm-3m", "property": "dielectric response", "method": {"name": "r²SCAN perturbation theory, at 0 K", "program": "dft", "known_error": "In our tests against measurements, in r²SCAN, electronic permittivities of main-group and closed-shell compounds were typically 4% too high (65 crystals), and static ones over 40 were from 6 to 130% too high, the largest worst (8, mostly measured at room temperature)."}, "notes": ["The indices and the reflectance, at normal incidence, hold well below the gap and above the vibrations, and the polarisability is by Clausius and Mossotti's relation.", "Tensors have x along a and y in the plane of a and b, and a Born tensor is that of the atom at its site's listed position, with a row for each direction of the field.", "The listed frequencies are harmonic, at Γ and transverse, with each degenerate set given once. Stability away from Γ wasn't calculated.", "The remaining notes are on the crystal's structure and ground state.", "The gap in r²SCAN is typically 20 to 30% too narrow, by our tests."], "structure": {"cell": {"a": 3.878}, "sites": [["La", "1a", 0, 0, 0], ["Ga", "1b", 0.5, 0.5, 0.5], ["O", "3c", 0, 0.5, 0.5]], "relaxed_in": "r²SCAN", "starting_structure": "a calculated one from the Materials Project"}, "values": {"static_permittivity": 89.9, "electronic_permittivity": 4.78, "ionic_permittivity": 85.1, "refractive_index": 2.19, "principal_refractive_indices": [2.185, 2.185, 2.185], "birefringence": 0.0, "reflectance_below_the_gap": 0.138, "electronic_polarisability_Å3_per_formula_unit": 7.76, "static_permittivity_tensor": [[89.9, 0, 0], [0, 89.9, 0], [0, 0, 89.9]], "electronic_permittivity_tensor": [[4.78, 0, 0], [0, 4.78, 0], [0, 0, 4.78]], "born_charges_e": [{"site": "La", "mean": 4.45}, {"site": "Ga", "mean": 3.23}, {"site": "O", "mean": -2.56, "tensor": [[-2.79, 0, 0], [0, -2.44, 0], [0, 0, -2.44]]}], "infrared_active_frequencies_cm-1": [83, 269, 656], "permittivity_that_each_adds": [77.1, 7.49, 0.48], "other_optical_frequencies_cm-1": [207], "highest_polar_longitudinal_frequency_cm-1": 716}, "measured": ["Measured on LaGaO3 (distorted perovskite, Pnma): static permittivity 25."], "ground_state": {"method": "r²SCAN", "program": "dft", "energy_above_hull_meV_per_atom": 40, "magnetic_order": "none"}, "notes_on_the_results": {"notes": ["Of the 85.1 that the ions add to the mean permittivity, 77.1 comes from the vibration at 83 cm⁻¹ (kinetic energy 43% O, 42% La and 15% Ga) and 7.49 from that at 269 cm⁻¹ (52% Ga and 44% O). The polar vibrations' mean frequency, weighted by what each adds and taken over inverse squares, is 87 cm⁻¹.", "The lowest optical vibration's kinetic energy is 43% O, 42% La and 15% Ga, and the highest one's 95% O.", "The structure's symmetry forbids piezoelectricity.", "The remaining notes are on the crystal's structure and ground state.", "The crystal lies 40 meV per atom above another structure of this formula, a measured one (COD 1526869) in space group Pnma."]}, "run_times": {"this_property": ["r²SCAN DFPT Γ-point phonons, permittivity and Born charges with their ground state (5 atoms, 256 k-points, 256-point k-mesh for the field's response in a reduced basis): 41 s on 4 vCPUs (AMD EPYC)."]}}